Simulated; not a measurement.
{"formula": "LiCuVO4", "space_group": "Imma", "property": "the electronic and static permittivities, Born charges and optical vibrations at Γ", "method": {"name": "the dielectric response, starting from the crystal as relaxed in PBE+D3", "program": "our DFT code", "run_in": "PBE+D3", "as_run": ["Our DFT code calculated the response to a field and the vibrations at Γ by perturbation theory in PBE+D3, for the relaxed crystal, in its magnetic order and averaged over that order's domains."], "by_quantity": ["birefringence: PBE+D3, of the electrons alone, at long wavelengths; in size", "refractive index: PBE+D3, of the electrons alone, at long wavelengths"], "in_general": "Perturbation theory gives the electronic permittivity and, except in most magnets, the Born charges. Where it can't take the ground state's functional, another stands in. Harmonic vibrations give the ions' part. Against measurements, r²SCAN's electronic permittivity was typically 5% off (HSE06's 2%), at worst 31% high or 66% low, and the top frequency 3%. Across 120 crystals, r²SCAN's static permittivity was typically 4% off below 20, and 21% above. Our DFT code gives the electrons' response and force constants. A repeat uses VASP. Our own scripts take slopes where runs give only forces or Berry phases, impose symmetry and sum rules, find the modes, and apply Gonze and Lee's formulas.", "caveats": ["In our tests r²SCAN's ε∞ was 7% above measurement in GaAs, but 29% in Cu₂O, whose band edge has d states."]}, "notes": ["Our DFT code calculated the response to a field and the vibrations at Γ by perturbation theory in PBE+D3, for the relaxed crystal, in its magnetic order and averaged over that order's domains."], "caution": "Some of these results are doubtful; see the notes after them.", "values": {"electronic_permittivity": 7.01, "static_permittivity": 14.6, "refractive_index": 2.648, "birefringence": 0.663, "lowest_optical_vibration_at_Γ_in_cm⁻¹": 102, "highest_vibration_at_Γ_without_the_longitudinal_shift_in_cm⁻¹": 865, "highest_vibration_at_Γ_with_the_longitudinal_shift_in_cm⁻¹": 898}, "structure": {"cell": {"a": 5.656, "b": 5.749, "c": 8.792}, "sites": [["Li", "4c", 0.25, 0.25, 0.25], ["Cu", "4a", 0, 0, 0], ["V", "4e", 0, 0.25, 0.6158], ["O", "8h", 0, 0.0127, 0.7262], ["O", "8i", 0.2365, 0.25, 0.0006]], "relaxed_in": "PBE+D3", "starting_structure": "a measured one from the Crystallography Open Database"}, "notes_on_the_results": {"notes": ["Electronic permittivity ε∞, with the ions held: 7.53 along a, 8.46 along b and 5.04 along c, with a mean of 7.01. Well below the gap and above the vibrations, the mean gives a refractive index of 2.648, and the birefringence is 0.663. In PBE+D3, whose gaps are usually too narrow, the least direct gap is only 0.54 eV, so the index and the figures that follow from it may be too large. In our tests r²SCAN's ε∞ was 7% above measurement in GaAs, but 29% in Cu₂O, whose band edge has d states.", "Born charges in e, as means over directions: Li +1.35 (principal values +0.89, +1.50 and +1.66), Cu +2.03 (principal values +1.24, +2.24 and +2.60), V +3.92 (principal values +3.20, +3.28 and +5.28), O1 −1.61 (principal values −2.98, −0.94 and −0.92), O2 −2.04 (principal values −4.00, −1.31 and −0.79).", "Static permittivity, with the ions free and the cell held: 14.3 along a, 14.2 along b and 15.4 along c, with a mean of 14.6. Of the 7.64 that the ions add to the mean, 1.71 comes from the vibration at 139 cm⁻¹ (kinetic energy 61% Cu, 20% O and 17% V), 1.48 from that at 603 cm⁻¹ (68% O and 31% V) and 1.23 from that at 321 cm⁻¹ (89% Li). The polar vibrations' mean frequency, weighted by what each adds and taken over inverse squares, is 232 cm⁻¹.", "Optical vibrations at Γ, without the longitudinal shift, run from 102 to 865 cm⁻¹, and number 39. The lowest one's kinetic energy is 98% Cu, and the highest one's 85% O and 15% V. With the field that a long polar wave brings, the highest frequency in any direction is 898 cm⁻¹, and that vibration's kinetic energy is 80% O and 20% V."], "on_the_method": {"caveats": ["In PBE+D3, whose gaps are usually too narrow, the least direct gap is only 0.54 eV, so the index and the figures that follow from it may be too large."]}}, "run_times": {"this_calculation": ["Our DFT code, PBE+D3 DFPT Γ-point phonons, permittivity and Born charges with their ground state (28 atoms, 160 k-points, 320-point k-mesh for the field's response in a reduced basis, spin-polarised): 53 min on 32 vCPUs (AMD EPYC)."]}}